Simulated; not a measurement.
{"formula": "AgZnGa2", "space_group": "Pmna", "property": "optical response and colour of a metal", "method": {"name": "r²SCAN", "program": "dft", "known_error": "In our tests on 21 metals, its reflectance near 633 nm missed the measured one by 4 percentage points in the median, but by 19 to 28 in copper, TiN and AuAl₂, and in an earlier test by 38 in VN."}, "notes": ["The spectrum is that of independent particles, without local fields or spin–orbit coupling. The free electrons' damping isn't calculated, but taken as 0.1 eV. The transitions between bands are smeared by 0.1 eV, and their lifetimes, which would smooth peaks and dips, are left out.", "A reflectance is a flat surface's at normal incidence, and the colour is that of its mirror reflection in daylight. They and ε are means over polarisations. The film is free-standing and has that mean ε, and the sunlight is AM1.5G. The sphere is far smaller than the wavelength, and a value for a range is a mean over photon energy.", "r²SCAN puts the filled d bands of Ag too high, so any transitions from them begin too low, in a true metal by some tenths of an eV.", "The lowest plasmon is taken as the first energy at which ε₁ rises through zero with an ε₂ under 2, or under 5 if that zero is sharp. The strongest peak of energy loss can lie far higher. Over 8 eV ε₁ often grazes zero, so the plasmon can be many eV wide, and another zero could have counted. Its energy hasn't been tested against measurement."], "structure": {"cell": {"a": 9.06, "b": 4.586, "c": 3.292}, "sites": [["Ag", "2a", 0, 0, 0], ["Zn", "2c", 0.5, 0.5, 0], ["Ga", "4g", 0.25, 0.2544, 0.25]], "relaxed_in": "r²SCAN", "starting_structure": "a calculated one from the Alexandria database"}, "values": {"unscreened_plasma_energy_of_free_electrons_eV": 7.93, "least_unscreened_plasma_energy_over_polarisations_eV": 7.42, "polarisation_of_plasmon_and_onset": "along c", "lowest_plasmon_eV": 12.14, "interband_onset_eV": null, "reflectance_percent": {"450 nm": 78, "550 nm": 80, "633 nm": 81, "650 nm": 81}, "permittivity_at_633_nm": {"ε1": -33, "ε2": 30}, "interband_ε2": {"0.5 eV": 52, "0.75 eV": 54, "1 eV": 53, "1.25 eV": 44, "1.5 eV": 58, "2 eV": 28, "3 eV": 10, "5 eV": 2.7}, "plasmonic_quality_−ε1/ε2_at_633_nm": 1.1, "colour_CIELAB": {"L*": 92, "a*": 0, "b*": 2, "C*": 2}, "sunlight_absorbed_by_an_opaque_piece_percent": 20, "daylight_through_a_10_nm_film_percent": 12, "width_of_hyperbolic_range_eV": 0.0, "absorption_of_a_small_sphere_in_water_um2_per_um3": {"400 to 700 nm": 7.2, "700 to 1350 nm": 2.2}, "mean_interband_ε2_from_800_to_2500_nm": 51}, "ground_state": {"method": "r²SCAN", "program": "dft", "energy_above_hull_meV_per_atom": 106, "magnetic_order": "none"}, "notes_on_the_results": {"notes": ["The free electrons' plasma energy is 7.93 eV (7.7 along a, 7.4 along b and 8.7 along c). The plasmon is given for light polarised along c, where the crystal conducts best. With the transitions between bands, the lowest plasmon lies at 12.14 eV, where that polarisation's ε₁ rises through zero and ε₂, with the free electrons' part, is 0.76.", "Up to 8 eV, the mean ε₂ of the transitions between bands has a local peak of 59 at 1.5 eV. For light polarised along c, the ε₂ of the transitions between bands is already over 1 at 0.3 eV, the lowest energy that is looked at, so no onset is given. A clear window, in which it stays under 1 just above the plasmon, is looked for only where the plasmon lies under 5 eV.", "At 633 nm, depending on the polarisation, it reflects 83% along a, 79% along b and 82% along c, a contrast of 4 points.", "The absorption of a small sphere of it in water has no strong, clear peak between 0.5 and 5 eV, but rises to 117 μm² per μm³ by 5 eV. The sphere's plasmon needs ε₁ near −3.5 and a small ε₂."]}, "run_times": {"this_property": ["r²SCAN single point with independent-particle optics (8 atoms, 420 k-points, 210-point k-mesh for the optics, 101 bands, k·p interpolation between the k-points): 77 s on 4 vCPUs (AMD EPYC)."]}}